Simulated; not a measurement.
{"formula": "Mo2O3(PO4)2", "space_group": "P2_1/m", "property": "orbital make-up of the electronic states", "method": {"name": "r²SCAN, with Löwdin's projections of the states", "program": "our DFT code", "known_error": "In our tests on 61 crystals, our DFT code and VASP agreed within 0.05 eV on a centre and 1 point on a share nine times in ten, but another choice of orbitals often changes a share by 10 to 60% of itself, and typically moves a centre by 0.1 eV, or by 0.3 for an early metal's d and 0.7 for a metal's p."}, "notes": ["Our DFT code projects the states on free atoms' orbitals, made orthogonal by Löwdin's method, and our own script averages over energy, so counts and shares are approximate.", "A shell's centre is the mean energy of the middle 80% of its filled states, over all its element's atoms, and its marks are the means around their 10% and 90% points. Its count includes its share of the bonds, so a formally empty shell has one too.", "What a shell has below the lowest energy that is counted, as in the 2s bands of N, O and F, is left out, so its count can be short.", "Energies are from the valence-band top, and states are counted down to −12 eV. A shell may have gaps between its marks, so its centre is a mean and needn't be a level. Weight in a distant band can pull a mark far out, and the centre too.", "The shares of the highest filled and the lowest empty state are means over any states that are degenerate with them. Those within 0.3 eV can differ, since a flatter band nearby can outweigh that state.", "The rest of the states lies in shells that aren't named, such as most elements' outer s, or in no orbital, as between the atoms. Most metals' empty p shells aren't projected on, so their neighbours' counts and shares take in part of that weight.", "The remaining notes are on the crystal's structure and ground state.", "The gap in r²SCAN is typically 20 to 30% too narrow, by our tests."], "caution": "The crystal's structure or ground state is in some doubt; see the notes after the results.", "structure": {"cell": {"a": 7.54, "b": 6.349, "c": 9.037, "beta": 105.06}, "sites": [["Mo", "2e", 0.1035, 0.25, 0.2142], ["Mo", "2e", 0.3258, 0.25, 0.6496], ["P", "2e", 0.5657, 0.25, 0.3822], ["P", "2e", 0.9913, 0.25, 0.8317], ["O", "2e", 0.1005, 0.25, 0.7048], ["O", "2e", 0.1275, 0.25, 0.9863], ["O", "2e", 0.145, 0.25, 0.4135], ["O", "2e", 0.3996, 0.25, 0.2493], ["O", "2e", 0.4699, 0.25, 0.8225], ["O", "2e", 0.5187, 0.25, 0.5393], ["O", "2e", 0.8734, 0.25, 0.1553], ["O", "4f", 0.1347, 0.5578, 0.199], ["O", "4f", 0.3108, 0.5545, 0.6173]], "relaxed_in": "r²SCAN", "starting_structure": "a calculated one from the Alexandria database"}, "values": {"filled_shells": {"Mo 4d": {"electrons_per_atom": 3.4, "centre_eV": -4.36, "lower_mark_eV": -7.1, "upper_mark_eV": -2.3}, "P 3p": {"electrons_per_atom": 1.0, "centre_eV": -5.27, "lower_mark_eV": -7.1, "upper_mark_eV": -2.2}, "O 2p": {"electrons_per_atom": 4.8, "centre_eV": -2.86, "lower_mark_eV": -6.5, "upper_mark_eV": -0.6}}, "shares_within_0.3_eV_of_the_valence_band_top_percent": {"O 2p": 98, "Mo 4d": 1, "the rest": 1}, "shares_within_0.3_eV_of_the_conduction_band_bottom_percent": {"Mo 4d": 64, "O 2p": 29, "P 3p": 3, "the rest": 4}, "shares_of_the_highest_filled_state_percent": {"O 2p": 99, "the rest": 1}, "shares_of_the_lowest_empty_state_percent": {"Mo 4d": 66, "O 2p": 26, "P 3p": 4, "the rest": 5}}, "ground_state": {"method": "r²SCAN", "program": "our DFT code", "energy_above_hull_meV_per_atom": 7, "magnetic_order": "none"}, "notes_on_the_results": {"notes": ["The remaining notes are on the crystal's structure and ground state.", "The crystal lies 7 meV per atom above another structure of this formula, one built by analogy with a form of W₂P₂O₁₁, in space group Pnma."]}, "run_times": {"this_property": ["Our DFT code, r²SCAN single point with density of states (30 atoms, 48 k-points, 504-point k-mesh for the density of states): 75 s on 16 vCPUs (AMD EPYC)."]}}